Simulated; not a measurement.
{"formula": "SrY2GeN4", "space_group": "Cmcm", "property": "effective masses", "method": {"name": "r²SCAN without spin–orbit coupling or phonons, as the bare bands' conductivity masses, averaged over each edge's carriers at 300 K", "program": "The DFT code and BoltzTraP2 26.3.1", "known_error": "In our tests against HSE06 with spin–orbit coupling, r²SCAN's mean masses were 8% off for the electrons of 12 semiconductors and 13% off for the holes of nine, which were mostly too light."}, "notes": ["A carrier's mass is the harmonic mean over directions.", "The distance to the next band is the least at one k-point, among the states within 0.1 eV of the edge.", "Coordinates of k are in the reciprocal axes of the conventional cell.", "The remaining notes are on the crystal's structure and ground state.", "The gap in r²SCAN is typically 20 to 30% too narrow, by our tests."], "values": {"electron_mass_mₑ": 0.43, "electron_masses_by_direction_mₑ": {"along a": 0.23, "along b": 0.59, "along c": 1.1}, "electron_density_of_states_mass_mₑ": 0.52, "effective_density_of_conduction_states_at_300_K_per_cm3": 9.5e+18, "conduction_bottom_at": "zone-boundary point k = (0, 1, 0)", "distance_to_the_next_conduction_band_eV": 0.21, "hole_mass_mₑ": 1.2, "hole_masses_by_direction_mₑ": {"along a": 0.8, "along b": 1.6, "along c": 1.9}, "hole_density_of_states_mass_mₑ": 1.8, "effective_density_of_valence_states_at_300_K_per_cm3": 6.2e+19, "valence_top_at": "Γ", "distance_to_the_next_valence_band_eV": 0.0}, "structure": {"cell": {"a": 3.396, "b": 11.894, "c": 11.767}, "sites": [["Sr", "4c", 0, 0.095, 0.25], ["Y", "8f", 0, 0.3698, 0.0391], ["Ge", "4c", 0, 0.8237, 0.25], ["N", "4a", 0, 0, 0], ["N", "4c", 0, 0.4149, 0.25], ["N", "8f", 0, 0.2606, 0.621]], "relaxed_in": "r²SCAN", "starting_structure": "a calculated one from the Alexandria database"}, "ground_state": {"method": "r²SCAN", "program": "dft", "energy_above_hull_meV_per_atom": 68, "magnetic_order": "none"}, "run_times": {"this_property": ["r²SCAN single point with band energies, 6 runs (16 atoms, 48 k-points): from 8 s (bands at 54 k-points) to 16 s (bands at 320 k-points) on 16 vCPUs (AMD EPYC), summing to 73 s.", "BoltzTraP2, band interpolation and Boltzmann transport (16 atoms, 7 bands, 733 irreducible k-points): 25 s on 4 vCPUs (AMD EPYC).", "Together these used 21 vCPU-minutes."]}}